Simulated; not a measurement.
{"formula": "HoTe", "space_group": "Fm-3m", "property": "orbital make-up of the electronic states", "method": {"name": "r²SCAN+rVV10, with Löwdin's projections of the states", "program": "our DFT code", "known_error": "In our tests on 61 crystals, our DFT code and VASP agreed within 0.05 eV on a centre and 1 point on a share nine times in ten, but another choice of orbitals often changes a share by 10 to 60% of itself, and typically moves a centre by 0.1 eV, or by 0.3 for an early metal's d and 0.7 for a metal's p."}, "notes": ["Our DFT code projects the states on free atoms' orbitals, made orthogonal by Löwdin's method, and our own script averages over energy, so counts and shares are approximate.", "A shell's centre is the mean energy of the middle 80% of its filled states, over all its element's atoms, and its marks are the means around their 10% and 90% points. Its count includes its share of the bonds, so a formally empty shell has one too.", "Energies are from the Fermi level, and states are counted down to −17 eV. A shell may have gaps between its marks, so its centre is a mean and needn't be a level. Weight in a distant band can pull a mark far out, and the centre too.", "Densities of states are of both spins, and are converged to about 5%, except beside narrow peaks and in dips. Those at the Fermi level are averaged over about 0.1 eV, so beside a steep edge they take in its tail.", "The rest of the states lies in shells that aren't named, such as most elements' outer s, or in no orbital, as between the atoms. Most metals' empty p shells aren't projected on, so their neighbours' counts and shares take in part of that weight.", "The d shell of Ho is wide enough to take in part of the neighbours' states, so its weight in the filled states and at the Fermi level can be too high.", "These states are calculated without spin–orbit coupling, which would split Te 5p.", "The remaining notes are on the crystal's structure and ground state.", "A real form can lie above another if it is made at high pressure or temperature. DFT can also misrank two forms, as r²SCAN puts rutile above anatase, and hcp Co above bcc.", "Ho is calculated as trivalent, with its 4f electrons held in the core, so their moment and levels are left out. Its PAW file is pslibrary's, regenerated with an added f projector that was set by agreement with VASP.", "The ground state's values with spin–orbit coupling are our DFT code's without it, plus the changes that VASP finds in r²SCAN, since our DFT code can't add it with our PAW files that hold 4f electrons in the core."], "caution": "The crystal's structure or ground state is in some doubt; see the notes after the results.", "structure": {"cell": {"a": 6.078}, "sites": [["Ho", "4a", 0, 0, 0], ["Te", "4b", 0.5, 0.5, 0.5]], "relaxed_in": "r²SCAN+rVV10", "starting_structure": "a measured one from the Crystallography Open Database"}, "values": {"filled_shells": {"Ho 5d": {"electrons_per_atom": 2.3, "centre_eV": null, "lower_mark_eV": null, "upper_mark_eV": -0.3}, "Te 5s": {"electrons_per_atom": 1.6, "centre_eV": -13.14, "lower_mark_eV": -13.6, "upper_mark_eV": -12.7}, "Te 5p": {"electrons_per_atom": 4.4, "centre_eV": -4.84, "lower_mark_eV": -6.2, "upper_mark_eV": -3.7}}, "states_at_the_fermi_level_per_eV_per_atom": 0.53, "mean_states_per_eV_per_atom_in_ranges_from_the_fermi_level": {"−1.5 to 0 eV": 0.31, "−0.3 to 0 eV": 0.49, "0 to 0.3 eV": 0.57, "0 to 1.5 eV": 0.86}, "shares_at_the_fermi_level_percent": {"Ho 5d": 82, "Te 5p": 8, "Te 5s": 1, "the rest": 9}, "states_at_the_fermi_level_per_eV_per_atom_of_its_element": {"Ho 5d": 0.86, "Te 5s": 0.011, "Te 5p": 0.08}}, "ground_state": {"method": "r²SCAN+rVV10", "program": "our DFT code", "energy_above_hull_meV_per_atom": 41, "magnetic_order_without_4f_moments": "none"}, "notes_on_the_results": {"notes": ["Part of Ho 5d lies far down, among the s bands, which pull its lower mark down to −9.8 eV, and can pull its centre too, which comes out at −3.59 eV, so neither is given as a value.", "Within 1.5 eV of the Fermi level the density of states, per eV and atom and averaged over about 0.1 eV, is highest (1.57) at the upper end of that range. Within 1.5 eV of the Fermi level it is lowest (0.13) at the lower end of that range.", "The remaining notes are on the crystal's structure and ground state.", "The crystal lies 41 meV per atom above another structure of this formula, one from OQMD in space group P6_3/mmc."]}, "run_times": {"this_property": ["Our DFT code, r²SCAN+rVV10 single point with density of states (2 atoms, 10×10×10 k-mesh, 19×19×19 k-mesh for the density of states): 8 s on 4 vCPUs (AMD EPYC)."]}}